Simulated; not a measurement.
{"formula": "AlSBr", "space_group": "C2/m", "property": "spin–orbit splittings at the band edges", "method": {"name": "r²SCAN with spin–orbit coupling", "program": "dft", "known_error": "In our tests on 11 semiconductors with no atom heavier than tellurium, r²SCAN's split-off energies were typically 5% under the measured ones (in Carrier and Wei, arXiv:cond-mat/0403409), while its gaps are usually too narrow, and its spin splittings have had only one test against measurement (Sakano et al., arXiv:1205.3005)."}, "notes": ["The bands, and so the gap, were made self-consistent with spin–orbit coupling, with no atom moved.", "The crystal has an inversion, which with time reversal keeps every level twofold, so no band's spins are split.", "Coordinates of k are in the reciprocal axes of the conventional cell.", "The remaining notes are on the crystal's structure and ground state.", "The gap in r²SCAN+rVV10 is typically 20 to 30% too narrow, by our tests."], "structure": {"cell": {"a": 14.005, "b": 3.695, "c": 6.666, "beta": 115.66}, "sites": [["Al", "4i", 0.1744, 0, 0.0446], ["S", "4i", 0.3577, 0, 0.1791], ["Br", "4i", 0.1122, 0, 0.3046]], "relaxed_in": "r²SCAN+rVV10", "starting_structure": "a calculated one from the Alexandria database"}, "values": {"r²SCAN_gap_without_the_coupling_eV": 3.71, "r²SCAN_gap_with_the_coupling_eV": 3.63, "valence_top_at": "Γ", "conduction_bottom_at": "near k = (0.47, 0, 0.08)", "valence_spin_splitting_meV": 0, "valence_spin_splitting_coefficient_α_eV_Å": 0, "conduction_spin_splitting_meV": 0, "conduction_spin_splitting_coefficient_α_eV_Å": 0}, "ground_state": {"method": "r²SCAN+rVV10", "program": "dft", "energy_above_hull_meV_per_atom": 15, "magnetic_order": "none"}, "notes_on_the_results": {"notes": ["Without the coupling, neither edge is a threefold level that lies clear of the other bands, so no split-off energy is given.", "The remaining notes are on the crystal's structure and ground state.", "The crystal lies 15 meV per atom above another structure of this formula, one from Alexandria in space group Pca2_1."]}, "run_times": {"this_property": ["r²SCAN single point, 2 runs (6 atoms): 7 s (240 k-points) and 10 s (60 k-points) on 4 vCPUs (Intel Xeon).", "r²SCAN single point with band energies, 3 runs (6 atoms, 60 k-points): from 5 s (bands at 11 k-points) to 17 s (bands at 112 k-points) on 4 vCPUs (Intel Xeon), summing to 34 s.", "r²SCAN+SOC single point with band energies (6 atoms, 60 k-points, with a search for the band edges over many further k-points): 13 s on 16 vCPUs (Intel Xeon).", "Together these used 6.9 vCPU-minutes."]}}